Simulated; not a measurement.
{"subject": "A step of wet etching: the Mo–O bond of MoO₂(OH)–OMoO₂OH, attacked in water by OH⁻, with 2 further water molecules", "context": "The cluster is a free molecule that stands for one site of MoO₃, as on the metal in an oxidising bath, with no lattice to hold it. A metal starts with at most four neighbours here, fewer than it has in many solids, and so may react far more easily than its film. Its levels include its uptake of water, which is taken to be fast, so they aren't like for like with a nonmetal's. It can take up only the case's own few waters, which it shares with any second metal, so it may still have too few. The etchant is met in TMAH, KOH and ammonia baths. Clusters and etchants are crossed systematically, so this needn't be a workable etch, and one step's rate isn't a film's etch rate.", "cluster_smiles": "[O]=[Mo](=[O])([OH])[O:2][Mo:1](=[O])(=[O])[OH]", "etchant_smiles": "[OH-:3]", "numbered_atoms": "1 is the centre, 2 leaves it, and 3 or an atom like it attacks. Protons on N, O, S and halogens are free to move, so the names are of the starting forms.", "total_charge": -1, "method": {"search": "A learned potential (OrbMol-v2), with a correction for the solvent that we fitted to DFT, searched at random for the complexes, intermediates and saddles, with protons passing directly or by way of the other molecules. It kept only paths on which the named etchant breaks the named bond, though a water may bind the centre too, and which leave the cluster's other bonds whole. So an attack by another of the molecules, on another bond or on a capping group may be faster. It also left out structures with a further bridge to a metal, which can be much lower. Most of that search ran on a quicker network that we taught to copy the potential, which then refined the lowest. A second search tried more of the waters on each metal, and other ways of sharing them and their protons, at the minima and saddles of the likelier paths, and a third did so again at those that then seemed to decide the barrier. DFT converged those that seemed clearly lower, and ωB97M-V chose among them. B3LYP-D4 binds each of a metal's ligands about 10 kJ/mol more weakly than ωB97M-V. That, and its liking for H₃O⁺, were then allowed for in choosing those forms, the paths and the side wells. All structures are closed shells, so no path by way of radicals, or of the solid's own electrons and holes, was searched.", "structures_and_vibrations": "B3LYP-D4 in PySCF, in a C-PCM continuum of water with SMD's radii (but at least 2 Å for metals), then converged the lowest candidates, followed each saddle downhill to both its ends by relaxations in short steps, and gave the vibrations, by differences of its forces. Its basis is def2-SVP on H to F, and def2-TZVP on heavier atoms without the main groups' f functions, with diffuse functions on N, chalcogens and halogens. Every structure, vibration and energy here is from DFT or beyond. ", "energies": "Final energies are single points by PySCF, in the def2-TZVPD basis with density fitting, in SMD's continuum of water at 25 °C, with SMD18's radii for Br and I and at least 2 Å for each metal. Elements past Kr have def2's scalar-relativistic core potentials, and there is no other relativity, no spin–orbit coupling and no counterpoise correction. The second continuum is C-PCM, with 1.2 times the van der Waals radii (1.32 Å for H, and at least 2.4 Å for metals) and no surface tensions. The values in a vacuum are on the same structures. There most ions with two or more negative charges don't bind their last electrons, which only the basis holds in. CCSD(T) is a composite estimate of its basis limit in a vacuum, with ωB97M-V's solvation energy added: Hartree–Fock in quadruple zeta, MP2's correlation extrapolated from triple and quadruple zeta (both by PySCF), and Psi4's DLPNO-CCSD(T) less its local MP2 in triple zeta, with its normal cut-offs, but for a tight one on pairs and looser ones on triples. The bases are jun-cc-pV(n+d)Z for H, B to F and Al to Cl, cc-pwCVnZ for the d block, and aug-cc-pwCVnZ less its highest diffuse shell for the heavier p block, with core potentials from Cu on. The d block's outer cores and the heavier p block's d shells are correlated, and other cores are frozen. On 14 small reactions of ours, the local approximation was 0.014 eV (0.6% of their mean size) from canonical CCSD(T) on average, and at most 0.04 eV (3%), and bound every complex a little too weakly.", "charges_and_bond_orders": "Charges, Wiberg's bond orders (both in intrinsic atomic orbitals) and frontier levels are ωB97M-V's in SMD. Atoms are numbered by their lines in that point's own structure, and angles are in degrees.", "free_energies": "A free energy adds to each method's energy the zero-point and thermal terms of a rigid rotor and harmonic oscillator, with Grimme's free-rotor entropy for soft modes, at 1 mol/L. Each state is the lowest arrangement that was found for it, with no symmetry number or entropy of conformers, so values are for one bond. Changes of conformer and of hydrogen bonds, the moves of protons away from an intermediate's centre or within the reactants' and products' complexes, and a metal's uptake of water are all taken to be fast.", "barriers_and_rates": "The barrier is the largest rise in free energy along the path, from the separate reactants, their complex, or any intermediate that is reached before that rise's top. B3LYP-D4, with estimated thermal terms, judges which minima off the path are so reached. But where such a minimum seemed deep enough to raise the barrier, and its way in lay within about 30 kJ/mol of that top, ωB97M-V at 25 °C settles it for all methods. Every method's barrier is along the path that is lowest by ωB97M-V, which needn't be its own lowest. Rates are Eyring's, with no tunnelling or recrossing. The continuum is that of pure water at 25 °C at every temperature, which is a rough stand-in for a hot or concentrated bath, and its own entropy is counted in the energy. Bringing molecules together costs a gas's entropy here, so a barrier from the separate reactants probably grows too fast with temperature, by roughly 15 kJ/mol in 100 K, and these rates give no reliable activation energy."}, "known_errors": "These calculations missed their check against measurements, in every method. On 31 measured rates of molecules in water, ωB97M-V's barriers are 13 kJ/mol (17%) off on average, which is over a hundredfold in rate. It orders 49 of 53 clearly different pairs of molecules' rates rightly, but its differences are about as far off as the measured ones are large. Against 19 etch rates of Si, Ge and their compounds, each taken as one site's barrier, it's 27 kJ/mol (30%) off, and orders only 16 of 21 clear pairs rightly, so it doesn't predict selectivities. Its 22 activation energies are 30 kJ/mol (51%) too low on average. No molecule tested an oxidation, fluoride's attack on Si, or any bond of Si or Ge but Si–O, and nothing tested HfO₂, ZrO₂, a low-k film or any III–V compound but AlN. For metals, ωB97M-V's barriers are 15 kJ/mol (29%) too low on average for eight exchanges on dissolved Al and Ga. Against nine etch rates of metals' oxides they are 44 (54%) too low, and order only 8 of 14 clear pairs rightly. Water's own path also runs in such a bath, so a barrier above water's doesn't mean that this etchant slows the step. In our own tests, three new searches in place of the one, with an earlier and less thorough way of following them up, moved 102 barriers by 4 kJ/mol (6%) on average, 13 of them by over 10, and by at most 26. Converging and vibrating the structures again in a triple-zeta basis on every atom moved 21 smaller cases' barriers by 1.2 kJ/mol (1.4%) on average, and by at most 4. The forces leave out the grid's response. Adding it, on a finer grid, moved 34 structures' free energies by 0.3 kJ/mol on average (0.4% of a typical barrier), and by at most 3.", "separate_reactants": {"about": "The zero of every level is the cluster alone at 1 mol/L, and the etchant together with its waters at 1 mol/L, each in the continuum. Its metal has taken up no more water there, so the other levels include any that it then binds.", "cluster": {"centre": "Mo6", "centre's_charge": 1.97, "centre's_neighbours": [{"atoms": "Mo6–O5", "group": "O(Mo), which leaves", "length_ang": 1.88, "bond_order": 0.76, "charge": -0.8, "hydrogen_bonds_accepted": 0}, {"atoms": "Mo6–O7", "group": "O", "length_ang": 1.697, "bond_order": 1.72, "charge": -0.62, "hydrogen_bonds_accepted": 0, "angle_from_the_leaving_atom": 110}, {"atoms": "Mo6–O8", "group": "O", "length_ang": 1.695, "bond_order": 1.73, "charge": -0.61, "hydrogen_bonds_accepted": 0, "angle_from_the_leaving_atom": 108}, {"atoms": "Mo6–O9", "group": "OH", "length_ang": 1.867, "bond_order": 0.87, "charge": -0.77, "hydrogen_bonds_accepted": 0, "angle_from_the_leaving_atom": 111}], "highest_filled_eV": -11.493, "lowest_empty_eV": -0.696, "imaginary_modes_counted_as_real_per_cm": ["28i"]}, "etchant_with_its_waters": {"molecules": "OH⁻ + 2 H₂O", "highest_filled_eV": -9.597}}, "mechanism": "hydrolysis, in which the metal's uptake of water isn't counted as a step of its own", "lowest_path_found": [{"point": "the reactants' complex", "molecules": "Mo₂O₇²⁻ + H₃O⁺ + 2 H₂O", "free_energy_at_25_C_kJ_per_mol": {"ωB97M-V": -98.9, "PBE0-D3(BJ)": -117.0, "r²SCAN-D4": -120.6, "LC-ωPBE-D3(BJ)": -98.3, "ωB97M-V in C-PCM": -123.7}, "energy_without_thermal_terms_by_ωB97M-V_kJ_per_mol": -184.9, "centre": "Mo6", "centre's_charge": 1.89, "centre's_neighbours": [{"atoms": "Mo6–O5", "group": "O(Mo), which leaves", "length_ang": 1.893, "bond_order": 0.73, "charge": -0.86, "hydrogen_bonds_accepted": 0}, {"atoms": "Mo6–O7", "group": "O", "length_ang": 1.727, "bond_order": 1.56, "charge": -0.75, "hydrogen_bonds_accepted": 0, "angle_from_the_leaving_atom": 110}, {"atoms": "Mo6–O8", "group": "O", "length_ang": 1.739, "bond_order": 1.47, "charge": -0.77, "hydrogen_bonds_accepted": 1, "angle_from_the_leaving_atom": 109}, {"atoms": "Mo6–O9", "group": "O", "length_ang": 1.755, "bond_order": 1.37, "charge": -0.79, "hydrogen_bonds_accepted": 1, "angle_from_the_leaving_atom": 109}]}, {"point": "saddle 1", "what": "Between the two ends of its descents, Mo6–O5 breaks.", "unstable_mode_per_cm": "51i", "that_mode_mostly_changes": ["O5–Mo6"], "free_energy_at_25_C_kJ_per_mol": {"ωB97M-V": -73.1, "PBE0-D3(BJ)": -79.5, "r²SCAN-D4": -85.8, "LC-ωPBE-D3(BJ)": -69.6, "ωB97M-V in C-PCM": -109.0}, "energy_without_thermal_terms_by_ωB97M-V_kJ_per_mol": -149.0, "centre": "Mo6", "centre's_charge": 1.93, "centre's_neighbours": [{"atoms": "Mo6–O5", "group": "O(Mo), which leaves", "length_ang": 2.877, "bond_order": 0.06, "charge": -0.8, "hydrogen_bonds_accepted": 1}, {"atoms": "Mo6–O7", "group": "O", "length_ang": 1.704, "bond_order": 1.68, "charge": -0.66, "hydrogen_bonds_accepted": 0, "angle_from_the_leaving_atom": 77}, {"atoms": "Mo6–O8", "group": "O", "length_ang": 1.704, "bond_order": 1.7, "charge": -0.64, "hydrogen_bonds_accepted": 0, "angle_from_the_leaving_atom": 168}, {"atoms": "Mo6–O9", "group": "OH", "length_ang": 1.855, "bond_order": 0.88, "charge": -0.78, "hydrogen_bonds_accepted": 1, "angle_from_the_leaving_atom": 81}, {"atoms": "Mo6–O10", "group": "OH", "length_ang": 1.887, "bond_order": 0.82, "charge": -0.8, "hydrogen_bonds_accepted": 0, "angle_from_the_leaving_atom": 64}]}, {"point": "the products' complex", "molecules": "MoHO₄⁻ + MoH₂O₄ + 2 H₂O", "free_energy_at_25_C_kJ_per_mol": {"ωB97M-V": -83.9, "PBE0-D3(BJ)": -95.9, "r²SCAN-D4": -99.4, "LC-ωPBE-D3(BJ)": -83.2, "ωB97M-V in C-PCM": -112.8}, "energy_without_thermal_terms_by_ωB97M-V_kJ_per_mol": -155.2, "centre": "Mo6", "centre's_charge": 1.94, "centre's_neighbours": [{"atoms": "Mo6–O5", "group": "O(Mo), which leaves", "length_ang": 3.777, "bond_order": 0, "charge": -0.8, "hydrogen_bonds_accepted": 1}, {"atoms": "Mo6–O7", "group": "O", "length_ang": 1.704, "bond_order": 1.68, "charge": -0.67, "hydrogen_bonds_accepted": 0}, {"atoms": "Mo6–O8", "group": "O", "length_ang": 1.71, "bond_order": 1.65, "charge": -0.68, "hydrogen_bonds_accepted": 0}, {"atoms": "Mo6–O9", "group": "OH", "length_ang": 1.861, "bond_order": 0.87, "charge": -0.79, "hydrogen_bonds_accepted": 1}, {"atoms": "Mo6–O10", "group": "OH", "length_ang": 1.853, "bond_order": 0.91, "charge": -0.79, "hydrogen_bonds_accepted": 0}], "imaginary_modes_counted_as_real_per_cm": ["13i"]}], "barrier": {"at_25_C_kJ_per_mol": {"ωB97M-V": 25.7, "PBE0-D3(BJ)": 37.5, "r²SCAN-D4": 34.7, "LC-ωPBE-D3(BJ)": 28.7, "ωB97M-V in C-PCM": 14.8}, "range_over_the_methods_kJ_per_mol": 22.7, "that_range_as_percent_of_ωB97M-V's_barrier": 88, "by_ωB97M-V_it_runs": "from the reactants' complex to saddle 1", "its_parts_by_ωB97M-V_kJ_per_mol": {"energy_in_a_vacuum": 33.3, "the_continuum": 2.6, "zero_point_energy": -8.8, "thermal_enthalpy": 1.1, "minus_T_times_entropy": -2.5}, "the_same_rise_by_the_structures'_B3LYP-D4_kJ_per_mol": 45.7}, "rates": [{"celsius": 25, "barrier_by_ωB97M-V_kJ_per_mol": 25.7, "log10_of_the_rate_per_second_with_1_mol_per_L_of_etchant": {"ωB97M-V": 8.3, "PBE0-D3(BJ)": 6.2, "r²SCAN-D4": 6.7, "LC-ωPBE-D3(BJ)": 7.8, "ωB97M-V in C-PCM": 10.2}}, {"celsius": 80, "barrier_by_ωB97M-V_kJ_per_mol": 25.4, "log10_of_the_rate_per_second_with_1_mol_per_L_of_etchant": {"ωB97M-V": 9.1, "PBE0-D3(BJ)": 7.4, "r²SCAN-D4": 7.8, "LC-ωPBE-D3(BJ)": 8.7, "ωB97M-V in C-PCM": 10.7}}], "net_reaction": {"about": "That bond's reaction with the neutral reagent, between separate molecules in the continuum with no explicit water, each at 1 mol/L but for water, which is pure. Against eight measured equilibria, ωB97M-V's net reactions are 28 kJ/mol (109%) too favourable for the four in which HF replaces a borate's OH, and 6 (47%) off on average for the rest.", "smiles": "O + [O]=[Mo](=[O])([OH])[O][Mo](=[O])(=[O])[OH] >> [O]=[Mo](=[O])([OH])[OH] + [O]=[Mo](=[O])([OH])[OH]", "free_energy_at_25_C_kJ_per_mol": {"ωB97M-V": 1.7, "PBE0-D3(BJ)": 5.8, "r²SCAN-D4": 2.4, "LC-ωPBE-D3(BJ)": 6.6, "CCSD(T)": 15.6, "ωB97M-V in C-PCM": -2.0}, "energy_without_thermal_terms_by_ωB97M-V_kJ_per_mol": 19.5}, "starts_in_the_search": 11224, "series": ["MO₂(OH)–OMO₂OH, in which what changes is the element M", "MoO₂(OH)–OMoO₂OH with each etchant"], "structures_ang": {"the separate cluster": ["O 0.013 0.832 -2.370", "Mo 0.244 -0.690 -1.662", "O 1.974 -1.318 -1.981", "O -0.847 -1.778 -2.377", "O -0.124 -0.597 0.179", "Mo -0.273 0.577 1.640", "O 0.750 1.913 1.423", "O 0.221 -0.248 3.037", "O -2.016 1.222 1.820", "H 2.702 -0.685 -2.125", "H -2.645 0.774 2.417"], "the reactants' complex": ["O -2.279 -0.208 0.788", "Mo -1.934 1.280 -0.049", "O -3.408 2.140 -0.329", "O -0.877 2.256 0.940", "O -1.097 0.905 -1.710", "Mo 0.276 -0.180 -2.431", "O 0.506 0.196 -4.101", "O -0.168 -1.853 -2.264", "O 1.768 0.102 -1.552", "O -0.404 -2.222 0.520", "O 1.720 -0.867 0.868", "O 1.060 1.057 2.405", "H 0.363 1.555 1.903", "H -1.117 -1.561 0.692", "H -0.378 -2.283 -0.461", "H 0.864 -1.454 0.785", "H 1.839 -0.469 -0.058", "H 1.779 1.690 2.553", "H 1.488 -0.083 1.500"], "saddle 1": ["O 1.929 -0.801 1.803", "Mo 0.499 0.111 2.237", "O 0.650 0.705 3.856", "O -1.032 -0.980 2.156", "O 0.334 1.446 1.121", "Mo -0.506 1.606 -1.626", "O 0.825 2.669 -1.575", "O -1.305 1.850 -3.111", "O 0.059 -0.161 -1.612", "O -1.830 2.004 -0.343", "O 2.388 -0.872 -0.847", "O -1.599 -1.947 -0.254", "H -1.287 -1.368 1.264", "H 1.006 -0.448 -1.313", "H -1.412 2.000 0.547", "H 2.579 -1.783 -1.119", "H 2.298 -0.902 0.143", "H -2.522 -1.794 -0.510", "H -1.073 -1.335 -0.816"], "the products' complex": ["O 1.845 0.252 1.394", "Mo 0.411 0.275 2.391", "O 0.863 0.359 4.057", "O -0.578 -1.298 2.128", "O -0.562 1.677 1.970", "Mo -0.374 1.537 -1.800", "O 1.080 2.375 -1.500", "O -1.088 2.116 -3.242", "O -0.005 -0.279 -1.976", "O -1.567 1.820 -0.411", "O 2.190 -1.081 -0.925", "O -1.592 -1.863 -0.257", "H -0.969 -1.500 1.223", "H 0.880 -0.639 -1.589", "H -1.192 1.809 0.537", "H 2.178 -2.032 -0.731", "H 2.125 -0.630 -0.044", "H -2.521 -1.593 -0.311", "H -1.125 -1.305 -0.916"]}, "run_times": ["search by a learned potential (OrbMol-v2) plus a model of solvation, 6 runs (8 to 19 atoms): 68 to 1,225 s each on 16 vCPUs (AMD EPYC, Intel Xeon).", "convergence of saddles, with the descents to their ends, by B3LYP-D4 in C-PCM water, in PySCF (19 atoms): 753 s on 8 vCPUs (AMD EPYC).", "relaxation of the lowest candidates by B3LYP-D4 in C-PCM water, in PySCF, 5 runs (11 to 19 atoms): 55 to 548 s each on 8 vCPUs (AMD EPYC, Intel Xeon).", "vibrations by B3LYP-D4 in C-PCM water, in PySCF, 5 runs (11 to 19 atoms): 165 to 734 s each on 16 vCPUs (AMD EPYC, Intel Xeon).", "def2-TZVPD single points in PySCF, in four functionals in SMD water, and in ωB97M-V also in C-PCM and a vacuum, 8 runs (3 to 19 atoms): 18 to 1,148 s each on 4 vCPUs (AMD EPYC, Intel Xeon).", "relaxation of the lowest candidates by B3LYP-D4 in C-PCM water, in PySCF, 3 runs (3 to 8 atoms): 17 to 100 s each on 4 vCPUs (AMD EPYC).", "vibrations by B3LYP-D4 in C-PCM water, in PySCF, 3 runs (3 to 8 atoms): 7 to 68 s each on 4 vCPUs (AMD EPYC).", "search by a learned potential (OrbMol-v2) plus a model of solvation, 2 runs (3 to 7 atoms): 10 to 157 s each on 4 vCPUs (AMD EPYC)."]}